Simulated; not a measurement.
{"formula": "Sc6CoGa2", "space_group": "P-62m", "property": "plasma frequency and Fermi velocity", "method": {"name": "r²SCAN", "program": "The DFT code and BoltzTraP2 26.3.1", "known_error": "In our tests on 28 metals, its plasma frequencies missed the measured ones by 13% in the median and were mostly too high, most of all in the magnets Fe and FeSn, at 1.7 and 2.6 times the measured."}, "notes": ["BoltzTraP2 interpolated the bands from 120 irreducible k-points. The sums over the Fermi surface are at 300 K, without spin–orbit coupling. The plasma frequency is Drude's, unscreened. All electrons are taken to have one mean free path λ, which isn't calculated. Correlations that make electrons heavier are left out.", "These are the figures of the magnetic order that is given, and can change much with that order.", "The remaining notes are on the crystal's structure and ground state.", "r²SCAN puts the magnetic metals Cr, Fe and Co too low in energy beside many of their compounds, so one that has been made can seem unstable, most of all where that element is among its competing phases.", "r²SCAN can give a metal moments that are too large, or that the real one lacks, and can choose the wrong order."], "values": {"plasma_frequency_eV": 2.69, "rms_fermi_velocity_1e5_m_per_s": 3.27, "resistivity_times_mean_free_path_1e-16_ohm_m2": 24.8, "lowest_plasma_frequency_eV": 1.64, "highest_plasma_frequency_eV": 4.05, "resistivity_times_mean_free_path_along_best_axis_1e-16_ohm_m2": 12.1, "resistivity_times_mean_free_path_along_worst_axis_1e-16_ohm_m2": 52.1, "spin_polarisation_of_current_percent": 14}, "structure": {"cell": {"a": 7.861, "c": 3.426}, "sites": [["Sc", "3f", 0.3974, 0, 0], ["Sc", "3g", 0.7514, 0, 0.5], ["Co", "1a", 0, 0, 0], ["Ga", "2d", "1/3", "2/3", 0.5]], "relaxed_in": "r²SCAN", "starting_structure": "a calculated one from the Alexandria database"}, "ground_state": {"method": "r²SCAN", "program": "dft", "energy_above_hull_meV_per_atom": 53, "magnetic_order": "ferromagnetic"}, "notes_on_the_results": {"notes": ["The plasma frequency is 1.64 eV in the ab plane and 4.05 along c, with a root mean square of 2.69.", "The resistivity times λ is 52.1 × 10⁻¹⁶ Ω m² in the ab plane and 12.1 along c, with a harmonic mean of 24.8.", "The mean plasma frequency is 2.03 eV for the majority spin and 1.77 eV for the minority spin, which add in squares. In these sums the two spins have 0.47 and 0.06 states per eV and atom, with root-mean-square velocities of 2.62 and 6.49 × 10⁵ m/s. With one relaxation time, the current's spin polarisation is 14%, in favour of the majority spin."]}, "run_times": {"this_property": ["r²SCAN single point with band energies, 3 runs (9 atoms, 735 k-points, spin-polarised): from 22 s (bands at 56 k-points) to 49 s (bands at 320 k-points) on 16 vCPUs (AMD EPYC), summing to 1.7 min.", "BoltzTraP2, band interpolation and Boltzmann transport, 2 runs (9 atoms): 6 s (15 bands, 56 irreducible k-points) and 6 s (16 bands, 120 irreducible k-points) on 4 vCPUs (AMD EPYC).", "Together these used 27 vCPU-minutes."]}}